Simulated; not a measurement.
{"formula": "ZrFe6Ge6", "space_group": "Immm", "property": "altermagnetism and spin splitting", "method": {"name": "r²SCAN", "program": "dft", "known_error": "Its classing of a given order agreed with a second analysis for all 137 antiferromagnets in our tests, so it is as sure as the calculated order and structure."}, "notes": ["The remaining notes are on the crystal's structure and ground state.", "r²SCAN puts the magnetic metals Cr, Fe and Co too low in energy beside many of their compounds, so one that has been made can seem unstable, most of all where that element is among its competing phases.", "r²SCAN can give a metal moments that are too large, or that the real one lacks, and can choose the wrong order."], "caution": "The crystal's structure or ground state is in some doubt; see the notes after the results.", "values": {"is_altermagnet": false, "largest_spin_moment_within_a_sphere_μB": 2.52, "best_other_order_less_best_altermagnet_meV_per_magnetic_atom": -165}, "measured": ["Measured on Zr(FeGe)6 (P6/mmm): ordered moment 1.96 μB (for Fe, 2 K, powder neutron diffraction)."], "structure": {"cell": {"a": 5.084, "b": 8.09, "c": 8.792}, "sites": [["Zr", "2a", 0, 0, 0], ["Fe", "4h", 0, 0.2455, 0.5], ["Fe", "8k", 0.25, 0.25, 0.25], ["Ge", "4g", 0, 0.3419, 0], ["Ge", "4i", 0, 0, 0.3305], ["Ge", "4j", 0.5, 0, 0.1618]], "relaxed_in": "r²SCAN", "starting_structure": "a calculated one from the Alexandria database"}, "ground_state": {"method": "r²SCAN", "program": "dft", "energy_above_hull_meV_per_atom": 17, "magnetic_order": "antiferromagnetic"}, "notes_on_the_results": {"notes": ["In the calculated order, spins are parallel out to 2.54 Å, and opposed in all of the Fe1–Fe1 pairs at 3.97 Å and in all of the Fe2–Fe2 pairs at 4.05 Å. An element's sites are numbered as they come in the structure. The real crystal's pattern can be another.", "It isn't an altermagnet, since a translation takes one spin's atoms to the other's, which makes the two spins' bands the same at every k-point. Of the orders that were searched, the best altermagnet lies 165 meV per Fe higher. That compares the best order of each sort on the structure and k-points of the search's rougher runs, and so leaves out what each gains by relaxing.", "The remaining notes are on the crystal's structure and ground state.", "The crystal lies 17 meV per atom above another structure of this formula, one from the Materials Project in space group P6/mmm."]}}